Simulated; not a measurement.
{"formula": "SrAgAsO4", "space_group": "Cmcm", "property": "point defect", "of": {"defect": "Cd on Ag's site"}, "method": {"name": "HSE06 supercell at one k-point, with the atoms held where r²SCAN left them after a search in PBEsol, and corrected for its size", "program": "VASP 6.6.1, with our DFT code for the band gap and the permittivities, and pydefect 0.10.1 for the correction"}, "notes": ["Charges from +1 to −1 were calculated, in a supercell of 84 atoms whose images lie 9.7 Å apart. There, at one mean-value k-point, away from Γ, VASP relaxed eleven defect structures with PBEsol, and then, with r²SCAN, the best at each charge that the defect held. A relaxation stops, often at its first step in the second functional, once it is predicted to gain under 4 meV more in the first or 8 meV in the second, and that gain is counted. One that runs out of steps may have up to 50 meV left. The size correction (after Kumagai and Oba) uses a static permittivity of 7.4 to 13.7 by axis.", "Only the nearest neighbours are listed, so longer bonds may be left out.", "The remaining notes are on the crystal's structure and ground state.", "r²SCAN puts Cu's and Ag's filled d levels too high, so such a compound's gap is typically 0.8 to 1.5 eV too narrow, and can close."], "caution": "Some of these results are doubtful; see the notes after them.", "structure": {"cell": {"a": 6.1, "b": 9.677, "c": 7.206}, "sites": [["Ag", "4c", 0, 0.3146, 0.25], ["Sr", "4a", 0, 0, 0], ["As", "4c", 0, 0.647, 0.25], ["O", "8f", 0, 0.2521, 0.5593], ["O", "8g", 0.2231, 0.541, 0.25]], "relaxed_in": "r²SCAN", "starting_structure": "a calculated one, made by putting other elements into a structure from the Materials Project or the Crystallography Open Database and relaxing it with the learned potential PET-OMat"}, "values": {"host_band_gap_eV": 3.12, "stable_charges": [1, 0], "transition_levels": [{"charges": "+1/0", "above_valence_band_eV": 3.07, "below_conduction_band_eV": 0.06, "kind": "shallow donor"}]}, "ground_state": {"method": "r²SCAN", "program": "our DFT code", "energy_above_hull_meV_per_atom": 37, "magnetic_order": "none"}, "notes_on_the_results": {"notes": ["VASP then ran HSE06 on three of the defect's structures and on the perfect cell, with the atoms held. Those are the states that were stable in r²SCAN or might become so, and the hybrid hasn't tested any other charge. The valence-band top is the perfect cell's highest level, moved by r²SCAN's step from its k-point to the true top, and the gap of 3.1 eV is HSE06's by our DFT code.", "As the Fermi level rises through the gap, the defect's charge goes from +1 to 0. (+1/0) is shallow: no deeper state of its electron was found, and a hydrogen-like model with a calculated band mass of 0.38 free-electron masses binds it by roughly 0.055 eV. No negative state was found to be stable in the gap (though the crossing (+1/−1) lies only 0.02 eV inside the conduction band).", "Counting from the valence-band top, the study from r²SCAN's energies, in the same gap, has (+1/0) at 2.89 eV; (0/−1) unsettled at 3.09 eV. That study's energy at a charge of 0 isn't plain r²SCAN's, whose self-interaction tends to spread a carrier. The trapped electron's energy is taken from its orbital, as calculated in the same structure without that carrier. Not all of that study's levels are settled.", "At a charge of +1, it has 4 O at 2.22 to 2.41 Å, where Ag had 4 O at 2.31 to 2.58 Å.", "At a charge of −1 the extra electrons spread widely from each of the search's usual starting structures that settled in PBEsol, whose conduction band lies too low. So four distorted starting structures were relaxed again at a k-point where that band lies 0.55 eV higher. The lowest structure that kept those electrons localised was relaxed in r²SCAN at the usual k-point, and kept them there too.", "A shallow level's depth isn't the hybrid's own, since the model takes its mass and permittivity from the study in r²SCAN. HSE06 often makes so wide a gap too narrow, by a few tenths of an eV or, in the widest, by over 2 eV, so levels may lie further from one edge or both than is given, and one just inside the true gap may be missed."], "on_the_method": {"known_error": "Twenty donors' levels were 0.13 eV from measured ones on average, but the eight deeper than 0.1 eV were 0.3 off and the worst 1.2."}}, "run_times": {"this_property": ["Our DFT code, r²SCAN single point (14 atoms, 48 k-points): 7 s on 4 vCPUs (Intel Xeon).", "Our DFT code, HSE06 single point with band energies (14 atoms, 48 k-points, bands at 3 k-points): 52 s on 16 vCPUs (AMD EPYC).", "Our DFT code, r²SCAN single point with band energies (14 atoms, 90 k-points, bands at 4 k-points): 12 s on 4 vCPUs (Intel Xeon).", "Our DFT code, r²SCAN DFPT Γ-point phonons, permittivity and Born charges with their ground state (14 atoms, 72 k-points, further k-points of its own for the field's response): 6.0 min on 4 vCPUs (AMD EPYC 7R43).", "pydefect, finite-size charge corrections, 17 runs: 2 to 4 s each on 4 vCPUs, summing to 49 s.", "Its runs, timed or not, include those on the perfect crystal, and the semilocal search for the defect's structures."]}}